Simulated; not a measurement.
{"material": "amorphous La₀.₇Si₀.₃O₁.₆₅ on Si", "family": "amorphous insulators on silicon, germanium and other cubic channels", "design": {"channel": "Si", "host": "La", "guest": "Si", "share": 0.3, "nitrogen": 0}, "what": "one periodic stack of amorphous La₀.₇Si₀.₃O₁.₆₅ and Si(001), with two interfaces", "formula": "La28O82Si100", "method": "A stack is periodic, with two abrupt interfaces on Si(001), and has no native oxide, interlayer, hydrogen or fixed charge. The insulator has just enough extra anions to take the electrons of the faces' cut bonds. The insulator was melted and quenched between the faces by the learned potential PET-MAD, with every mass set to 25 u, under restraints that keep the channel whole, its back bonds free of anions, the anions apart and the film unpolarised. Then r²SCAN relaxed it for up to about eight steps at one k-point, with the channel's inner planes held, and lined up the two sides by the potentials at their atoms. The insulator's edges are medians over 6 cells of the glass alone, which PET-MAD quenched and r²SCAN relaxed. They are from PBE0 with 1/ε∞ of exact exchange, in one snapshot of PET-MAD's zero-point and 300 K vibrations. The channel's edges are HSE06's at r²SCAN's lattice, with the valence edge raised as spin–orbit coupling raises r²SCAN's. The code is our DFT code, but for the channel's lattice and spin–orbit shift and the glass's ε∞, which are VASP's.", "check_against_measurements": {"summary": "This method failed its check, against internal photoemission from one group on 12 channels and photoemission from seven groups on silicon. Between channels, a change in the insulator's conduction edge over the channel's valence edge was 0.68 eV off (root mean square), where 0.5 was allowed and predicting no change gives 0.70. A change of insulator was 0.69 eV off for electrons, against 0.64, and 0.87 for holes, against 0.92. Without silica, both were about twice as far off as predicting no change. Against internal photoemission, the conduction edges of insulators other than silica lay 0.5 eV too low on silicon, on average, and 0.5 eV too high on germanium. Barriers for holes were 0.7 eV too high on average, and Al₂O₃'s and HfO₂'s on silicon 0.9 to 2.3 eV too high. Nine of the alloy channels weren't compared, SiGe among them. The channel's gap, which the barrier for electrons subtracts, is unchecked, as are the density, the permittivity and the bonds.", "properties": {}}, "caveats": ["The potential feels no long-range field, and it sets where the ions near the interface end up, and so the interface's dipole. Melting eight pairs again in r²SCAN moved their mean barriers by up to 0.7 eV, and the standard errors leave that out.", "A stack has a gap if r²SCAN gives it over 0.3 eV at its one k-point. The others are averaged in, and the mean is unsound if they are the majority.", "By our own rule, a cell is partly crystallised if its cations' strongest Bragg peak is over half a perfect crystal's. Glassy ones have 0.15 to 0.4 of it, and some lie between.", "The hybrid's gaps of these glasses can miss those of real films by about 2 eV either way. Silica's is 9.9 eV against a measured 8.9 (Afanas'ev and Stesmans, 2000)."], "against_photoemission": "This very pair wasn't compared. In the check's AlLaO₃ on Si, the insulator's conduction edge over the channel's valence edge is within 0.1 eV of one group's measured value, and the barrier for holes is 0.36 eV above what follows from that group's gap of the insulator. In the check's LaLuO₃ on Si, the insulator's conduction edge over the channel's valence edge is 0.12 eV below one group's measured value, and the barrier for holes is 0.21 eV above what follows from that group's gap of the insulator. In the check's LaScO₃ on Si, the insulator's conduction edge over the channel's valence edge is 0.18 eV below one group's measured value, and the barrier for holes is within 0.1 eV of what follows from that group's gap of the insulator. This design may miss by another amount.", "this_stack": {"electron_barrier_ev": 1.993, "hole_barrier_ev": 2.924, "r2scan_gap_at_one_k_point_ev": 1.247}, "mean_of_all_stacks": {"electron_barrier_ev": 2.28, "hole_barrier_ev": 2.641, "percent_with_a_gap": 90.0}, "partly_crystallised": false, "strongest_bragg_peak_of_the_cations": 0.244, "mean_atom_of_the_channel_faces": {"bonds_to_insulator_anions": 2.0, "bonds_to_insulator_cations": 0.0, "bonds_along_the_face": 0.0, "share_with_under_four_bonds": 0.0}, "largest_force_left_ev_angstrom": 0.139, "quench_ps": 14.4, "structure_from_learned_potential": {"lattice_angstrom": [[10.88, 0.0, 0.0], [0.0, 10.88, 0.0], [0.0, 0.0, 31.016]], "sites_fractional": [["Si", 0.0195, 0.0137, 0.439], ["Si", 0.2344, 0.2169, 0.4409], ["Si", 0.9764, 0.4756, 0.4384], ["Si", 0.2744, 0.774, 0.4332], ["Si", 0.4877, 0.9756, 0.441], ["Si", 0.7595, 0.2666, 0.4406], ["Si", 0.5162, 0.5156, 0.4405], ["Si", 0.7269, 0.7292, 0.4377], ["Si", 0.1267, 0.3674, 0.3976], ["Si", 0.3788, 0.1187, 0.3966], ["Si", 0.126, 0.8785, 0.3931], ["Si", 0.3771, 0.6213, 0.3945], ["Si", 0.6231, 0.3751, 0.3958], ["Si", 0.8737, 0.1246, 0.3974], ["Si", 0.6252, 0.8733, 0.3945], ["Si", 0.8741, 0.6227, 0.3955], ["Si", 0.9984, 0.2486, 0.3519], ["Si", 0.2527, 0.0016, 0.3501], ["Si", 0.9994, 0.7493, 0.3516], ["Si", 0.2478, 0.4968, 0.3523], ["Si", 0.4987, 0.2491, 0.3523], ["Si", 0.7512, 0.0004, 0.352], ["Si", 0.4999, 0.7489, 0.3503], ["Si", 0.7485, 0.499, 0.3509], ["Si", 0.125, 0.125, 0.3069], ["Si", 0.375, 0.375, 0.3069], ["Si", 0.125, 0.625, 0.3069], ["Si", 0.375, 0.875, 0.3069], ["Si", 0.625, 0.125, 0.3069], ["Si", 0.875, 0.375, 0.3069], ["Si", 0.625, 0.625, 0.3069], ["Si", 0.875, 0.875, 0.3069], ["Si", 0.0, 0.0, 0.2631], ["Si", 0.25, 0.25, 0.2631], ["Si", 0.0, 0.5, 0.2631], ["Si", 0.25, 0.75, 0.2631], ["Si", 0.5, 0.0, 0.2631], ["Si", 0.75, 0.25, 0.2631], ["Si", 0.5, 0.5, 0.2631], ["Si", 0.75, 0.75, 0.2631], ["Si", 0.125, 0.375, 0.2192], ["Si", 0.375, 0.125, 0.2192], ["Si", 0.125, 0.875, 0.2192], ["Si", 0.375, 0.625, 0.2192], ["Si", 0.625, 0.375, 0.2192], ["Si", 0.875, 0.125, 0.2192], ["Si", 0.625, 0.875, 0.2192], ["Si", 0.875, 0.625, 0.2192], ["Si", 0.0, 0.25, 0.1754], ["Si", 0.25, 0.0, 0.1754], ["Si", 0.0, 0.75, 0.1754], ["Si", 0.25, 0.5, 0.1754], ["Si", 0.5, 0.25, 0.1754], ["Si", 0.75, 0.0, 0.1754], ["Si", 0.5, 0.75, 0.1754], ["Si", 0.75, 0.5, 0.1754], ["Si", 0.125, 0.125, 0.1315], ["Si", 0.375, 0.375, 0.1315], ["Si", 0.125, 0.625, 0.1315], ["Si", 0.375, 0.875, 0.1315], ["Si", 0.625, 0.125, 0.1315], ["Si", 0.875, 0.375, 0.1315], ["Si", 0.625, 0.625, 0.1315], ["Si", 0.875, 0.875, 0.1315], ["Si", 0.9973, 0.9991, 0.0869], ["Si", 0.2576, 0.2463, 0.0876], ["Si", 0.0017, 0.4957, 0.0867], ["Si", 0.255, 0.7487, 0.0885], ["Si", 0.5051, 0.995, 0.087], ["Si", 0.7575, 0.2474, 0.0866], ["Si", 0.5021, 0.4965, 0.087], ["Si", 0.7578, 0.7479, 0.0871], ["Si", 0.1357, 0.3728, 0.0441], ["Si", 0.3847, 0.1223, 0.0427], ["Si", 0.131, 0.8754, 0.0461], ["Si", 0.3842, 0.6308, 0.0436], ["Si", 0.6334, 0.3735, 0.0435], ["Si", 0.8801, 0.1236, 0.0394], ["Si", 0.6425, 0.8798, 0.0433], ["Si", 0.8807, 0.6225, 0.0413], ["Si", 0.0358, 0.2267, 0.0003], ["Si", 0.2349, 0.0164, 0.0027], ["Si", 0.0356, 0.7311, 0.0019], ["Si", 0.2449, 0.5183, 0.0022], ["Si", 0.5341, 0.2259, 0.0007], ["Si", 0.7397, 0.0176, 0.9922], ["Si", 0.5347, 0.7378, 0.0027], ["Si", 0.7274, 0.5204, 0.9974], ["Si", 0.8023, 0.6644, 0.8403], ["O", 0.2715, 0.4718, 0.825], ["O", 0.2366, 0.9083, 0.5371], ["La", 0.518, 0.297, 0.5441], ["La", 0.4744, 0.5672, 0.8336], ["La", 0.0556, 0.568, 0.8109], ["O", 0.918, 0.7406, 0.8207], ["O", 0.0993, 0.3303, 0.5512], ["O", 0.4303, 0.852, 0.6253], ["O", 0.8631, 0.3039, 0.6225], ["Si", 0.2645, 0.3662, 0.7893], ["O", 0.729, 0.517, 0.7004], ["O", 0.9057, 0.175, 0.6928], ["O", 0.5671, 0.2213, 0.8644], ["O", 0.218, 0.7212, 0.4794], ["O", 0.7845, 0.9647, 0.9461], ["O", 0.4394, 0.6592, 0.7621], ["Si", 0.8914, 0.0229, 0.704], ["O", 0.124, 0.1172, 0.4562], ["O", 0.4821, 0.4602, 0.8982], ["La", 0.8891, 0.3551, 0.5351], ["Si", 0.8262, 0.6327, 0.7086], ["O", 0.9658, 0.9465, 0.481], ["La", 0.9726, 0.5454, 0.9289], ["O", 0.926, 0.5735, 0.742], ["O", 0.1879, 0.7385, 0.6564], ["La", 0.1308, 0.1736, 0.7367], ["La", 0.9689, 0.7399, 0.5193], ["O", 0.9963, 0.1142, 0.7892], ["O", 0.9736, 0.3744, 0.8801], ["La", 0.2312, 0.4571, 0.5145], ["O", 0.8299, 0.5187, 0.8275], ["O", 0.0728, 0.3351, 0.6704], ["La", 0.6394, 0.1655, 0.6598], ["O", 0.3407, 0.8734, 0.7553], ["La", 0.0083, 0.845, 0.637], ["O", 0.8253, 0.6751, 0.8923], ["O", 0.2791, 0.9474, 0.9584], ["O", 0.3358, 0.1497, 0.5754], ["O", 0.3549, 0.4396, 0.5733], ["O", 0.8122, 0.012, 0.749], ["Si", 0.9759, 0.2383, 0.6481], ["Si", 0.8544, 0.0798, 0.7971], ["O", 0.5134, 0.3205, 0.6424], ["O", 0.8093, 0.2074, 0.902], ["O", 0.6501, 0.8547, 0.5673], ["O", 0.1351, 0.3896, 0.7622], ["La", 0.2427, 0.1096, 0.8732], ["O", 0.8232, 0.9882, 0.8368], ["O", 0.0581, 0.1372, 0.6228], ["O", 0.0315, 0.9729, 0.7035], ["O", 0.2945, 0.2658, 0.4849], ["O", 0.55, 0.9731, 0.6935], ["La", 0.6964, 0.377, 0.8827], ["La", 0.2822, 0.2882, 0.6285], ["O", 0.4847, 0.2992, 0.9587], ["La", 0.5253, 0.2093, 0.7913], ["O", 0.303, 0.4656, 0.9576], ["O", 0.0369, 0.1241, 0.8928], ["O", 0.6057, 0.4198, 0.8047], ["La", 0.5009, 0.4557, 0.7042], ["La", 0.7603, 0.5027, 0.6207], ["O", 0.3784, 0.8722, 0.4496], ["O", 0.2663, 0.2197, 0.8035], ["O", 0.6158, 0.1202, 0.5787], ["La", 0.626, 0.6562, 0.5366], ["O", 0.3806, 0.3711, 0.7565], ["La", 0.4498, 0.9708, 0.5598], ["O", 0.841, 0.6177, 0.5622], ["La", 0.6441, 0.0422, 0.8842], ["La", 0.6075, 0.8578, 0.7675], ["O", 0.0184, 0.5239, 0.4859], ["La", 0.3526, 0.6397, 0.6133], ["Si", 0.3908, 0.3765, 0.9276], ["O", 0.9637, 0.8925, 0.5695], ["O", 0.4915, 0.8189, 0.9608], ["Si", 0.3128, 0.7363, 0.7719], ["O", 0.4066, 0.735, 0.5383], ["O", 0.3029, 0.2819, 0.9033], ["O", 0.566, 0.0094, 0.8099], ["O", 0.9054, 0.6516, 0.6634], ["O", 0.7787, 0.4652, 0.9523], ["O", 0.1318, 0.6137, 0.9874], ["O", 0.1154, 0.6589, 0.8774], ["La", 0.1219, 0.5538, 0.6956], ["O", 0.2904, 0.1404, 0.6878], ["O", 0.8711, 0.3701, 0.4524], ["Si", 0.2198, 0.7631, 0.8705], ["O", 0.1791, 0.6724, 0.5574], ["O", 0.7419, 0.7515, 0.7166], ["O", 0.1885, 0.6691, 0.7555], ["O", 0.2998, 0.7347, 0.8258], ["O", 0.6229, 0.6228, 0.4523], ["O", 0.3247, 0.7544, 0.9077], ["Si", 0.9545, 0.2426, 0.9052], ["La", 0.7611, 0.0161, 0.5269], ["O", 0.9117, 0.1547, 0.5368], ["O", 0.4675, 0.4725, 0.4871], ["O", 0.4309, 0.9742, 0.896], ["O", 0.6642, 0.7046, 0.8247], ["O", 0.6756, 0.4291, 0.5566], ["O", 0.6251, 0.6272, 0.9856], ["O", 0.1586, 0.8971, 0.8685], ["O", 0.9909, 0.7708, 0.9545], ["O", 0.7072, 0.2286, 0.4875], ["O", 0.1363, 0.1203, 0.9858], ["La", 0.111, 0.1012, 0.5469], ["O", 0.7668, 0.777, 0.4856], ["Si", 0.3853, 0.8757, 0.9306], ["La", 0.3323, 0.9376, 0.6845], ["La", 0.9454, 0.8847, 0.8911], ["O", 0.9902, 0.2909, 0.9554], ["O", 0.6247, 0.2815, 0.724], ["O", 0.8181, 0.9676, 0.6628], ["Si", 0.2632, 0.7654, 0.5285], ["La", 0.7847, 0.3885, 0.7652], ["O", 0.5839, 0.6294, 0.6187], ["La", 0.6425, 0.8304, 0.6436], ["O", 0.7687, 0.2026, 0.8004], ["O", 0.5432, 0.0125, 0.4874], ["O", 0.31, 0.4915, 0.6676], ["O", 0.6281, 0.1198, 0.9804]]}, "structure_after_r2scan": {"lattice_angstrom": [[10.88, 0.0, 0.0], [0.0, 10.88, 0.0], [0.0, 0.0, 31.016]], "sites_fractional": [["Si", 0.018, 0.0134, 0.4398], ["Si", 0.2344, 0.2136, 0.4426], ["Si", 0.9734, 0.4756, 0.4386], ["Si", 0.2753, 0.7718, 0.4298], ["Si", 0.4844, 0.9743, 0.4392], ["Si", 0.7566, 0.2683, 0.4397], ["Si", 0.5143, 0.5199, 0.4391], ["Si", 0.726, 0.7304, 0.4372], ["Si", 0.1269, 0.3674, 0.3991], ["Si", 0.3764, 0.1194, 0.3964], ["Si", 0.1234, 0.879, 0.3931], ["Si", 0.3782, 0.6217, 0.3919], ["Si", 0.621, 0.3768, 0.3955], ["Si", 0.8726, 0.124, 0.3979], ["Si", 0.6251, 0.874, 0.3939], ["Si", 0.8733, 0.6231, 0.3956], ["Si", 0.9986, 0.2483, 0.3523], ["Si", 0.2515, 0.0011, 0.3499], ["Si", 0.9987, 0.749, 0.3512], ["Si", 0.2465, 0.495, 0.3518], ["Si", 0.4978, 0.2491, 0.3519], ["Si", 0.7516, 0.0008, 0.3515], ["Si", 0.5014, 0.7501, 0.3493], ["Si", 0.7479, 0.4989, 0.3507], ["Si", 0.125, 0.125, 0.3069], ["Si", 0.375, 0.375, 0.3069], ["Si", 0.125, 0.625, 0.3069], ["Si", 0.375, 0.875, 0.3069], ["Si", 0.625, 0.125, 0.3069], ["Si", 0.875, 0.375, 0.3069], ["Si", 0.625, 0.625, 0.3069], ["Si", 0.875, 0.875, 0.3069], ["Si", 0.0, 0.0, 0.2631], ["Si", 0.25, 0.25, 0.2631], ["Si", 0.0, 0.5, 0.2631], ["Si", 0.25, 0.75, 0.2631], ["Si", 0.5, 0.0, 0.2631], ["Si", 0.75, 0.25, 0.2631], ["Si", 0.5, 0.5, 0.2631], ["Si", 0.75, 0.75, 0.2631], ["Si", 0.125, 0.375, 0.2192], ["Si", 0.375, 0.125, 0.2192], ["Si", 0.125, 0.875, 0.2192], ["Si", 0.375, 0.625, 0.2192], ["Si", 0.625, 0.375, 0.2192], ["Si", 0.875, 0.125, 0.2192], ["Si", 0.625, 0.875, 0.2192], ["Si", 0.875, 0.625, 0.2192], ["Si", 0.0, 0.25, 0.1754], ["Si", 0.25, 0.0, 0.1754], ["Si", 0.0, 0.75, 0.1754], ["Si", 0.25, 0.5, 0.1754], ["Si", 0.5, 0.25, 0.1754], ["Si", 0.75, 0.0, 0.1754], ["Si", 0.5, 0.75, 0.1754], ["Si", 0.75, 0.5, 0.1754], ["Si", 0.125, 0.125, 0.1315], ["Si", 0.375, 0.375, 0.1315], ["Si", 0.125, 0.625, 0.1315], ["Si", 0.375, 0.875, 0.1315], ["Si", 0.625, 0.125, 0.1315], ["Si", 0.875, 0.375, 0.1315], ["Si", 0.625, 0.625, 0.1315], ["Si", 0.875, 0.875, 0.1315], ["Si", 0.9925, 0.0017, 0.0881], ["Si", 0.2539, 0.2493, 0.0876], ["Si", 0.9985, 0.4984, 0.0869], ["Si", 0.2519, 0.7509, 0.0889], ["Si", 0.5004, 0.9996, 0.0869], ["Si", 0.7522, 0.2513, 0.0866], ["Si", 0.4986, 0.5002, 0.0868], ["Si", 0.7525, 0.7516, 0.087], ["Si", 0.1304, 0.3747, 0.0441], ["Si", 0.3774, 0.1258, 0.042], ["Si", 0.1226, 0.8758, 0.0481], ["Si", 0.3777, 0.6337, 0.0433], ["Si", 0.6278, 0.3779, 0.0429], ["Si", 0.872, 0.1238, 0.0406], ["Si", 0.6327, 0.8819, 0.0429], ["Si", 0.8741, 0.6245, 0.042], ["Si", 0.0275, 0.2264, 0.0024], ["Si", 0.2245, 0.0152, 0.0047], ["Si", 0.0266, 0.7336, 0.0029], ["Si", 0.2369, 0.5225, 0.0022], ["Si", 0.5231, 0.2348, 0.9996], ["Si", 0.7274, 0.0223, 0.9933], ["Si", 0.5241, 0.7423, 0.001], ["Si", 0.7218, 0.5267, 0.9972], ["Si", 0.7891, 0.6713, 0.8416], ["O", 0.2312, 0.4899, 0.8261], ["O", 0.2281, 0.9004, 0.5297], ["La", 0.5215, 0.3132, 0.5421], ["La", 0.4461, 0.573, 0.8256], ["La", 0.0479, 0.6146, 0.8029], ["O", 0.8838, 0.7641, 0.8174], ["O", 0.0977, 0.329, 0.554], ["O", 0.4147, 0.8513, 0.6228], ["O", 0.8346, 0.2963, 0.621], ["Si", 0.2435, 0.3897, 0.788], ["O", 0.7096, 0.5291, 0.7009], ["O", 0.8918, 0.1928, 0.6958], ["O", 0.5488, 0.2376, 0.8633], ["O", 0.2222, 0.7073, 0.4747], ["O", 0.7677, 0.9694, 0.9468], ["O", 0.4331, 0.7282, 0.7667], ["Si", 0.8734, 0.0406, 0.7061], ["O", 0.1221, 0.1164, 0.4574], ["O", 0.4653, 0.471, 0.8943], ["La", 0.8879, 0.3571, 0.5355], ["Si", 0.8066, 0.6459, 0.7068], ["O", 0.9649, 0.9491, 0.4827], ["La", 0.9661, 0.5528, 0.9249], ["O", 0.9118, 0.591, 0.7391], ["O", 0.1627, 0.7329, 0.6496], ["La", 0.1201, 0.1733, 0.7394], ["La", 0.9675, 0.7397, 0.5218], ["O", 0.9856, 0.1265, 0.7957], ["O", 0.9419, 0.3742, 0.8841], ["La", 0.2266, 0.4548, 0.5117], ["O", 0.8302, 0.5315, 0.8271], ["O", 0.042, 0.3592, 0.6625], ["La", 0.641, 0.1781, 0.654], ["O", 0.2831, 0.9176, 0.7475], ["La", 0.9929, 0.8552, 0.641], ["O", 0.8188, 0.6854, 0.8928], ["O", 0.2645, 0.9324, 0.9632], ["O", 0.2945, 0.1088, 0.5897], ["O", 0.3467, 0.4316, 0.5707], ["O", 0.7993, 0.0309, 0.7523], ["Si", 0.953, 0.2464, 0.6479], ["Si", 0.8414, 0.0974, 0.8008], ["O", 0.5547, 0.3582, 0.6351], ["O", 0.7783, 0.2149, 0.9084], ["O", 0.6442, 0.8658, 0.5676], ["O", 0.1224, 0.4029, 0.7567], ["La", 0.2093, 0.1317, 0.8709], ["O", 0.7973, 0.0007, 0.8379], ["O", 0.0367, 0.1419, 0.6255], ["O", 0.0111, 0.9863, 0.7069], ["O", 0.2969, 0.2572, 0.4871], ["O", 0.5319, 0.004, 0.6814], ["La", 0.6839, 0.3921, 0.8807], ["La", 0.2354, 0.2945, 0.621], ["O", 0.4767, 0.3095, 0.9572], ["La", 0.5091, 0.2228, 0.7908], ["O", 0.2951, 0.4756, 0.9569], ["O", 0.0064, 0.1281, 0.8965], ["O", 0.5999, 0.4352, 0.8053], ["La", 0.4887, 0.4528, 0.6983], ["La", 0.7397, 0.5039, 0.6207], ["O", 0.3771, 0.8695, 0.4483], ["O", 0.2552, 0.2416, 0.8009], ["O", 0.5943, 0.128, 0.5748], ["La", 0.6265, 0.6672, 0.5359], ["O", 0.3749, 0.4198, 0.7646], ["La", 0.4341, 0.9725, 0.5581], ["O", 0.8353, 0.6305, 0.5627], ["La", 0.6181, 0.0607, 0.8863], ["La", 0.6343, 0.8655, 0.7792], ["O", 0.0126, 0.5223, 0.4868], ["La", 0.3407, 0.6442, 0.6104], ["Si", 0.3808, 0.3866, 0.9257], ["O", 0.9734, 0.8991, 0.5717], ["O", 0.4793, 0.8177, 0.9578], ["Si", 0.2919, 0.7814, 0.7672], ["O", 0.4057, 0.7365, 0.5358], ["O", 0.2875, 0.2917, 0.9039], ["O", 0.5454, 0.0223, 0.8109], ["O", 0.8762, 0.6673, 0.6603], ["O", 0.7725, 0.4768, 0.9517], ["O", 0.1225, 0.6172, 0.9878], ["O", 0.0897, 0.6859, 0.8754], ["La", 0.1095, 0.5593, 0.6912], ["O", 0.2739, 0.1798, 0.6888], ["O", 0.8685, 0.3696, 0.4524], ["Si", 0.1972, 0.7871, 0.8684], ["O", 0.1808, 0.6637, 0.5521], ["O", 0.7248, 0.7652, 0.7173], ["O", 0.191, 0.6842, 0.7474], ["O", 0.2505, 0.7657, 0.8195], ["O", 0.6208, 0.6256, 0.4523], ["O", 0.312, 0.7685, 0.9013], ["Si", 0.9242, 0.2457, 0.9102], ["La", 0.7454, 0.021, 0.5229], ["O", 0.8985, 0.156, 0.5367], ["O", 0.459, 0.4758, 0.4848], ["O", 0.4083, 0.9948, 0.9006], ["O", 0.6446, 0.7003, 0.8306], ["O", 0.6769, 0.4437, 0.5508], ["O", 0.6174, 0.6321, 0.9863], ["O", 0.1383, 0.9215, 0.8727], ["O", 0.9793, 0.7786, 0.9566], ["O", 0.6996, 0.231, 0.4861], ["O", 0.128, 0.1206, 0.987], ["La", 0.092, 0.0793, 0.5476], ["O", 0.7662, 0.7813, 0.4848], ["Si", 0.3689, 0.8814, 0.9303], ["La", 0.3258, 0.9781, 0.6752], ["La", 0.9246, 0.8955, 0.8941], ["O", 0.9721, 0.2906, 0.9592], ["O", 0.6055, 0.2889, 0.7233], ["O", 0.7986, 0.9867, 0.6653], ["Si", 0.2629, 0.7586, 0.523], ["La", 0.773, 0.4021, 0.7647], ["O", 0.5716, 0.6371, 0.6179], ["La", 0.6267, 0.8392, 0.6434], ["O", 0.7577, 0.2212, 0.8034], ["O", 0.5377, 0.0108, 0.4861], ["O", 0.2963, 0.4912, 0.6634], ["O", 0.6158, 0.1246, 0.9819]]}, "definitions": "The barrier for holes is the channel's valence edge less the insulator's, and that for electrons is the insulator's conduction edge less the channel's. By our own rule, the glass's valence edge passes over one filled level for every 20 anions, which in oxides usually puts it 0.2 to 0.7 eV under the highest, and with nitrogen can put it further. Its conduction edge passes over up to as many empty levels that are spread over fewer than ten atoms.", "run_times": ["r²SCAN and HSE06 on the channel's crystal in our DFT code (8 atoms): 26 s on 16 vCPUs (Intel Xeon).", "melt, quench and vibrations of the glass with PET-MAD, 6 runs (98 atoms): 1,743 to 2,119 s each on 4 vCPUs (AMD EPYC).", "r²SCAN relaxation of the glass in our DFT code, 6 runs (98 atoms): 202 to 848 s each on 16 vCPUs (AMD EPYC, Intel Xeon).", "levels of the glass in our DFT code, once with HSE06 and twice with dielectric-dependent PBE0, 6 runs (98 atoms): 207 to 514 s each on 16 vCPUs (AMD EPYC).", "melt and quench of the insulator on the channel with PET-MAD, 10 runs (210 atoms): 507 to 1,157 s each on 16 vCPUs (AMD EPYC, Intel Xeon).", "r²SCAN relaxation of the stack in our DFT code, 10 runs (210 atoms): 143 to 371 s each on 16 vCPUs (AMD EPYC, Intel Xeon)."]}